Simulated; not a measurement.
{"conductor": "Ru (hcp)", "space_group": "P6_3/mmc (194)", "shape": "a free-standing wire along [2-1-10]", "atoms_in_the_bare_cut's_repeat": "Ru23", "nominal_diameter_nm_at_r²SCAN's_lattice": 1.21, "series": ["The wires of Ru (hcp) along [2-1-10]", "Conductors' bare wires of about 1.25 nm in diameter"], "about": "The ballistic conductance counts the channels that are open along the current, with the atoms at rest. It's the most that this perfect periodic structure could pass, with ideal contacts, and isn't a resistivity: a real line conducts far less once it's longer than a mean free path, and roughness can scatter its surface's states most.", "method": "Plane-wave PAW DFT in VASP, in r²SCAN, PBEsol, RPBE and PBEsol+SOC, at 450 eV, with the datasets Ru_pv, about 11 Å of vacuum and no dipole correction. The structure is r²SCAN's, and in PBEsol and RPBE it's scaled evenly to that method's own bulk volume, without being relaxed again. PBEsol+SOC adds spin–orbit coupling to PBEsol's converged potential, without further self-consistency. The self-consistent run, which gives the work function, has a Gaussian smearing of 0.06 eV, and k-points that span 60 Å or more. In its fixed potential we took the bands and their slopes at 72 k-points in r²SCAN, on a mesh that is 3 times as fine near the Fermi level. Our own script then continued each level linearly across its cell of that mesh, found the chemical potential at 300 K, and averaged the number of open channels over the electrons' energies. The bulk's values are calculated likewise, along the same direction. The nominal diameter and cross-section are those of a cylinder that holds the conductor's atoms at the bulk's mean volume for an atom. The excess energy is at 0 K, over as much of the bulk crystal as its atoms make. 1 fΩ m² is 10⁻¹⁵ Ω m², and one quantum is 77.5 µS.", "structure_found_by": "Of the round cuts of about this diameter through the crystal, we took the one that breaks the fewest bonds for its girth, by a count of bonds and not by DFT. It keeps r²SCAN's bulk lattice along its axis, in the shortest repeat. PBEsol relaxed all its atoms, both as cut and from a shaken start with no symmetry. The shaken one ended no lower, to within 8 meV, so r²SCAN then relaxed the other. Longer repeats and other packings weren't searched, so it needn't be the lowest form, and a real wire might reconstruct or break up. r²SCAN's relaxation has 0.1 eV of smearing, and k-points that span 40 Å or more. With those it also tried a start with parallel moments and one with mixed signs. The cell is 0.012 eV lower with moments, so it was relaxed again with them, and the other methods start from those. Each method's final run also started from larger moments, whose state is taken, with no further relaxation, if it's over 3 meV lower. r²SCAN was also searched again with its final run's settings, from parallel and mixed moments, and the lowest settled state is taken if it's over 3 meV lower, in that method alone and with no further relaxation. Another magnetic order may be lower still.", "tests": "Our sums gave free electrons' exact conductance within 1% in one, two and three dimensions, but they can miscount at a node or a small gap, usually upwards, unless the mesh there is very fine. Several metals' bulk conductances are within about 1% of those that a second code, our DFT code, gave by another method, and CoSi's and CuAl2's within 3%. A finer mesh moved most tested bulks' by at most about 1%. In six wires, of Cu, Ru, Mo, NiAl, CoSi and NbAs, a cutoff of 600 eV, 5 Å more vacuum or denser k-points in the self-consistent run moved r²SCAN's conductance by at most 1.3%, its excess energy by 0.2% and its work function by 0.09 eV (2%). Two other settings matter more. ", "lab_check": "The conductance hasn't been checked against measurements. The work functions missed our check, on 24 clean faces of ten elements, in films of 1.5 nm or more, against Derry, Kern and Worth's recommended values (as arXiv:1902.07811 quotes them). On average r²SCAN's were 0.28 eV (5.9%) off, PBEsol's 0.20 eV (4.2%) and RPBE's 0.41 eV (8.7%), mostly too low, where our mark was 5%. Their changes between faces were 38 to 43% off, against a mark of 35%, though about 89% had the right sign.", "doubts": ["Some of these results are doubtful; see the notes after them."], "results": {"r²SCAN": {"ballistic_conductance_along": {"[2-1-10]": {"in_quanta_of_2e2_over_h": 21.0, "per_area_of_the_cross_section_per_fOhm_m2": 1.41, "the_bulk's_per_fOhm_m2": 1.46, "over_the_bulk's": 0.97, "quanta_with_the_chemical_potential_shifted_by_eV": {"-0.2": 19.3, "-0.1": 20.5, "+0.1": 22.1, "+0.2": 21.9}, "percent_in_the_up_spin": 50, "conductivity_over_the_bulk's_if_all_states_had_one_lifetime": 0.596}}, "density_of_states_at_the_chemical_potential_per_eV_and_atom_of_the_conductor": 1.15, "the_bulk's_density_of_states": 0.771, "work_function_eV": 4.67, "excess_energy_eV_per_atom": 0.911, "excess_energy_per_nominal_surface_J_m2": 3.26, "moments_in_the_atoms'_spheres_muB": {"least": -0.29, "most": 0.54, "sum": 1.28}}, "PBEsol": {"lengths_scaled_by": 0.9942, "ballistic_conductance_along": {"[2-1-10]": {"in_quanta_of_2e2_over_h": 21.4, "per_area_of_the_cross_section_per_fOhm_m2": 1.46, "the_bulk's_per_fOhm_m2": 1.47, "over_the_bulk's": 0.994, "quanta_with_the_chemical_potential_shifted_by_eV": {"-0.2": 19.6, "-0.1": 20.0, "+0.1": 22.1, "+0.2": 23.2}, "conductivity_over_the_bulk's_if_all_states_had_one_lifetime": 0.605}}, "density_of_states_at_the_chemical_potential_per_eV_and_atom_of_the_conductor": 1.22, "the_bulk's_density_of_states": 0.777, "work_function_eV": 4.78, "excess_energy_eV_per_atom": 0.96, "excess_energy_per_nominal_surface_J_m2": 3.48, "moments_in_the_atoms'_spheres_muB": "none"}, "RPBE": {"lengths_scaled_by": 1.0099, "ballistic_conductance_along": {"[2-1-10]": {"in_quanta_of_2e2_over_h": 21.0, "per_area_of_the_cross_section_per_fOhm_m2": 1.39, "the_bulk's_per_fOhm_m2": 1.43, "over_the_bulk's": 0.966, "quanta_with_the_chemical_potential_shifted_by_eV": {"-0.2": 19.6, "-0.1": 19.5, "+0.1": 22.0, "+0.2": 23.1}, "conductivity_over_the_bulk's_if_all_states_had_one_lifetime": 0.584}}, "density_of_states_at_the_chemical_potential_per_eV_and_atom_of_the_conductor": 1.31, "the_bulk's_density_of_states": 0.845, "work_function_eV": 4.49, "excess_energy_eV_per_atom": 0.787, "excess_energy_per_nominal_surface_J_m2": 2.76, "moments_in_the_atoms'_spheres_muB": "none"}, "PBEsol+SOC": {"lengths_scaled_by": 0.9942, "ballistic_conductance_along": {"[2-1-10]": {"in_quanta_of_2e2_over_h": 20.9, "per_area_of_the_cross_section_per_fOhm_m2": 1.42, "the_bulk's_per_fOhm_m2": 1.46, "over_the_bulk's": 0.975, "quanta_with_the_chemical_potential_shifted_by_eV": {"-0.2": 19.5, "-0.1": 19.5, "+0.1": 21.4, "+0.2": 22.7}, "conductivity_over_the_bulk's_if_all_states_had_one_lifetime": 0.579}}, "density_of_states_at_the_chemical_potential_per_eV_and_atom_of_the_conductor": 1.22, "the_bulk's_density_of_states": 0.78}}, "agreement_on_the_conductance_per_area": {"[2-1-10]": {"range_across_methods_as_percent_of_their_mean": 5, "it_is": "within 3% of the bulk's in at least one method"}}, "inside_the_wire": {"about": "In r²SCAN. The shares of the conductance along [2-1-10] weigh each state by its projections on the atoms' spheres, which favour d orbitals.", "a_bond_joins_atoms_of_the_ideal_cut_within_A": 3.17, "percent_of_the_bulk's_bonds_lost": 20, "mean_change_in_a_bond's_length_percent": -1.3, "widest_distance_across_between_nuclei_A": 10.8, "percent_of_atoms_that_lost_a_bond": 61, "percent_of_the_conductance_on_those": 67}, "structure_in_r²SCAN": {"repeat_A": [[2.7086, 0.0, 0.0]], "currents'_directions": {"[2-1-10]": [1.0, 0.0, 0.0]}, "atoms_A": [["Ru", 0.0, 6.375, 9.786], ["Ru", 1.354, 4.017, 9.786], ["Ru", 1.354, 5.613, 7.652], ["Ru", 1.354, 5.613, 11.92], ["Ru", 0.0, 3.286, 7.611], ["Ru", 0.0, 7.935, 7.638], ["Ru", 0.0, 3.286, 11.962], ["Ru", 1.354, 8.739, 9.786], ["Ru", 0.0, 7.935, 11.934], ["Ru", 0.0, 1.705, 9.786], ["Ru", 0.0, 6.418, 5.588], ["Ru", 1.354, 4.057, 5.57], ["Ru", 0.0, 6.418, 13.984], ["Ru", 1.354, 4.057, 14.002], ["Ru", 1.354, 1.066, 7.657], ["Ru", 1.354, 8.619, 5.593], ["Ru", 1.354, 1.066, 11.915], ["Ru", 1.354, 10.188, 7.738], ["Ru", 0.0, 1.867, 5.586], ["Ru", 1.354, 10.188, 11.834], ["Ru", 0.0, 11.016, 9.786], ["Ru", 1.354, 8.619, 13.979], ["Ru", 0.0, 1.867, 13.986]], "their_moments_muB": [-0.04, 0.0, -0.05, -0.05, -0.02, 0.02, -0.02, 0.0, 0.02, -0.08, -0.02, -0.07, -0.02, -0.07, -0.04, 0.53, -0.04, 0.29, 0.04, 0.29, -0.28, 0.53, 0.04]}, "notes_on_the_results": {"doubts": ["It has moments in r²SCAN, unlike the bulk in these runs. r²SCAN tends to overestimate a metal's moments, so they may be too large or spurious.", "The methods differ by over half on the largest moment, which is part of their spread.", "Its moments gain only 12 meV, on few k-points, and weren't checked on denser ones, which removed some such gains in other wires."]}, "run_times": ["r²SCAN relaxation of a bulk crystal, in VASP, 2 runs (2 atoms): 24 to 67 s each on 16 vCPUs (AMD EPYC).", "r²SCAN bands of a bulk crystal, in VASP (2 atoms): 178 s on 16 vCPUs (AMD EPYC).", "PBEsol relaxation of a bulk crystal, in VASP, 2 runs (2 atoms): 9 to 29 s each on 16 vCPUs (AMD EPYC).", "PBEsol bands of a bulk crystal, in VASP (2 atoms): 74 s on 16 vCPUs (AMD EPYC).", "RPBE relaxation of a bulk crystal, in VASP, 2 runs (2 atoms): 18 to 44 s each on 16 vCPUs (AMD EPYC, Intel Xeon).", "RPBE bands of a bulk crystal, in VASP (2 atoms): 67 s on 16 vCPUs (AMD EPYC).", "PBEsol bands with spin–orbit coupling of a bulk crystal, in VASP (2 atoms): 340 s on 16 vCPUs (AMD EPYC).", "PBEsol relaxation of a wire, in VASP, 2 runs (23 atoms): 610 to 657 s each on 32 vCPUs (AMD EPYC, Intel Xeon).", "r²SCAN relaxation of a wire, in VASP, 2 runs (23 atoms): 538 to 1,281 s each on 32 vCPUs (AMD EPYC).", "r²SCAN single point of a wire, in VASP, 5 runs (23 atoms): 625 to 2,604 s each on 32 vCPUs (AMD EPYC, Intel Xeon).", "r²SCAN bands of a wire, in VASP (23 atoms): 5,464 s on 32 vCPUs (AMD EPYC).", "r²SCAN single point of a bulk crystal, in VASP (2 atoms): 160 s on 16 vCPUs (Intel Xeon).", "PBEsol bands of a wire, in VASP (23 atoms): 3,052 s on 32 vCPUs (AMD EPYC).", "PBEsol single point of a wire, in VASP (23 atoms): 371 s on 32 vCPUs (Intel Xeon).", "PBEsol single point of a bulk crystal, in VASP (2 atoms): 46 s on 16 vCPUs (Intel Xeon).", "RPBE bands of a wire, in VASP (23 atoms): 4,145 s on 32 vCPUs (Intel Xeon).", "RPBE single point of a wire, in VASP (23 atoms): 590 s on 32 vCPUs (AMD EPYC).", "RPBE single point of a bulk crystal, in VASP (2 atoms): 57 s on 16 vCPUs (Intel Xeon).", "PBEsol bands with spin–orbit coupling of a wire, in VASP (23 atoms): 4,042 s on 32 vCPUs (AMD EPYC)."]}